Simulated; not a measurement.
{"material": "amorphous HfAl₂O₅", "defect": "holes trapped by the film itself, singly and as a closed-shell pair", "method": "These results are calculated by density functional theory, in the hybrid HSE06 unless a key names another functional. The film is modelled by 6 periodic cells, with no surface, which were chosen from 8 for a low energy and a wide gap. First the learned potential PET-MAD-S 1.6 quenched them from the melt at about 70 K/ps, with springs to keep hot anions from pairing. r²SCAN then aged each by keeping whichever of over 100 local disturbances lowered it, and r²SCAN+rVV10 relaxed it to zero stress. Plain r²SCAN then relaxed its atoms once more. Each site is one cell, with the deepest trap that was found in it at each charge. A pair can lie elsewhere than a single carrier, or switch several bonds, so U needn't be one trap's. Our plane-wave PAW DFT code relaxed each charge at fixed volume and spin, first in r²SCAN (500 eV) from distorted starts and from the neighbouring charges' structures, and then in HSE06 (450 eV) from the best of those, at the k-point (¼, ¼, ¼), with Γ too for the band edges. Spin–orbit coupling and zero-point motion are left out. Charged cells have Kumagai and Oba's correction, and vertical levels that of Gake et al., both in our own code, with the film's dielectric constants from perturbation theory in r²SCAN, at Γ in one to three of its cells.", "known_error": "In our tests, mostly on vacancies, H and main-group guests in oxides and nitrides, a site's thermodynamic level in HSE06 moved by 0.05 eV in VASP at the same structures (root mean square), by 0.2 in a cell four times as large, and by 0.2 with 60% more starts, which moved a mean of six sites by 0.1. Most hardly moved, and a few by 1 eV or more. Those starts moved HSE06's vertical levels by 0.4 eV, and formation energies in both HSE06 and r²SCAN by 0.2, apart from two sites in Si₃N₄. Where we compared them, HSE06's gaps of such cells lay from about 1.5 eV under measured ones (SiO₂ and AlN) to about 1 over (Nb₂O₅), so whether a level near an edge is in a real film's gap isn't settled.", "check_against_measurements": "In HSE06, eleven vertical levels in amorphous oxides were 0.9 eV from measured absorption, photoemission and detrapping energies (root mean square), which misses our bar of 0.6, though an absorption also has the attraction that these leave out. The error in a change was 1.2 eV, against 2.1 for predicting none. HSE06's thermodynamic levels in two silicate glasses failed against redox potentials in melts: under 80% of pairs were in order, and changes were worse than predicting none. A melt compensates each charge and these cells don't, and the errors follow the defect's charge, by about 1 eV for each unit.", "definitions": "A level is the Fermi level at which two relaxed charges are equal in energy, whatever barrier lies between them. A vertical level keeps the atoms of its first charge, and has no attraction between electron and hole. Each method's edges are its own highest filled and lowest empty levels of the same cell with nothing added. They can be tail states, and they and the film's own traps can lie on the miscoordinated atoms that a fast quench leaves. U is the level at which a charge gains an electron less that at which it loses one. A carrier counts as spread if under about half of it lies in a sphere of 15 atoms' volume. So small a cell can't hold a shallow, hydrogen-like state. A state with no unpaired electron is spin-restricted. Each method has its own state of each charge, which is the lowest that it found, except that one with a spread carrier has to be 0.7 eV lower to count. Charges that weren't tried can be lower, as the film itself can trap further carriers. A bond is any contact within 0.45 Å of the covalent radii's sum that no third atom bridges at over 80°. An atom's spin or share is that in its Voronoi cell.", "charges_tried": ["+2", "+1", "0"], "site": "1 of 6", "the_host_cells_atoms_by_number_of_bonds_in_r2scan": {"Al": {"4": 7, "5": 19, "6": 2}, "Hf": {"5": 1, "6": 4, "7": 8, "8": 1}, "O": {"2": 2, "3": 48, "4": 20}}, "structure_before_relaxing_made_from_the_r2scan_host": {"lattice_angstrom": [[10.701, 0.429, -0.087], [0.432, 10.55, 0.058], [-0.091, 0.06, 11.03]], "positions_angstrom": {"Al1": [8.18, 1.33, 3.96], "Al2": [1.84, 8.14, 5.42], "Al3": [6.03, 7.65, 1.26], "Al4": [7.5, 6.1, 3.25], "Al5": [4.05, 1.26, 1.24], "Al6": [1.04, 1.0, 4.58], "Al7": [5.02, 3.07, 10.17], "Al8": [5.67, 1.06, 7.17], "Al9": [3.54, 5.79, 11.49], "Al10": [9.41, 4.62, 0.32], "Al11": [4.93, 4.91, 3.36], "Al12": [7.87, 7.43, 9.69], "Al13": [9.04, 1.75, 6.68], "Al14": [6.92, 3.25, 7.72], "Al15": [5.75, 8.58, 8.24], "Al16": [3.57, 0.97, 8.9], "Al17": [7.53, 7.32, 6.59], "Al18": [1.52, 2.68, 6.97], "Al19": [4.56, 9.72, 5.93], "Al20": [3.55, 9.8, 3.42], "Al21": [8.38, 9.15, 2.15], "Al22": [6.75, 5.09, 10.49], "Al23": [5.56, 7.41, 4.66], "Al24": [1.27, 4.99, 5.55], "Al25": [7.17, 3.0, 2.05], "Al26": [10.53, 2.21, 2.16], "Al27": [9.54, 9.46, 4.95], "Al28": [5.02, 1.67, 4.08], "Hf29": [1.59, 10.29, 7.63], "Hf30": [3.28, 8.94, -0.15], "Hf31": [6.68, 10.73, 10.71], "Hf32": [8.6, 4.65, 5.59], "Hf33": [10.26, 10.85, 10.45], "Hf34": [10.01, 4.77, 8.39], "Hf35": [0.98, 8.99, 2.26], "Hf36": [10.34, 6.63, 2.71], "Hf37": [1.98, 3.88, 2.41], "Hf38": [4.54, 4.37, 6.23], "Hf39": [2.85, 7.07, 8.22], "Hf40": [10.35, 7.93, 7.48], "Hf41": [1.39, 2.87, 10.62], "Hf42": [0.49, 6.99, 10.68], "O43": [7.77, 4.12, 0.75], "O44": [2.21, -0.12, 9.38], "O45": [5.91, 6.91, 2.87], "O46": [2.28, 8.47, 3.8], "O47": [3.92, 5.57, 7.66], "O48": [8.78, 2.19, 2.43], "O49": [4.36, 7.45, 0.81], "O50": [1.09, 3.23, 8.57], "O51": [11.25, 6.41, 8.71], "O52": [6.91, 9.18, 9.52], "O53": [6.84, 9.27, 1.28], "O54": [7.34, 1.5, 7.35], "O55": [7.25, 6.62, 4.98], "O56": [9.96, 6.26, 0.68], "O57": [0.4, 1.39, 6.24], "O58": [4.9, 4.82, 10.82], "O59": [1.22, 8.4, 8.51], "O60": [2.63, 2.28, 1.32], "O61": [0.47, 9.01, 6.15], "O62": [5.11, 2.75, 7.21], "O63": [5.61, 2.14, 0.77], "O64": [2.95, 10.68, 4.95], "O65": [8.56, 2.8, 5.08], "O66": [6.7, 4.52, 6.45], "O67": [4.15, 0.7, 2.89], "O68": [4.6, 5.9, 4.83], "O69": [1.1, 2.42, 3.57], "O70": [1.18, 7.02, 1.69], "O71": [2.02, 4.62, 0.33], "O72": [8.42, 10.05, 3.61], "O73": [3.07, 8.68, 6.64], "O74": [6.48, 3.74, 9.33], "O75": [4.26, 8.16, 9.1], "O76": [5.04, 10.22, 7.71], "O77": [9.79, 9.53, 1.17], "O78": [8.03, 0.95, 10.65], "O79": [5.19, 0.65, 5.5], "O80": [3.66, 5.06, 2.17], "O81": [6.91, 6.78, 0.01], "O82": [4.58, 10.53, 11.15], "O83": [8.78, 3.42, 7.53], "O84": [1.17, 5.21, 3.82], "O85": [10.11, 3.74, 10.13], "O86": [3.32, 2.5, 9.88], "O87": [9.06, 6.25, 7.04], "O88": [5.36, 1.34, 9.22], "O89": [10.69, 4.52, 6.23], "O90": [0.11, 0.19, 3.27], "O91": [10.96, 1.52, 0.46], "O92": [6.58, 1.87, 3.36], "O93": [1.4, 6.61, 6.29], "O94": [8.47, 5.59, 9.7], "O95": [8.94, 0.54, 5.42], "O96": [8.76, 8.59, 6.32], "O97": [2.52, 6.86, 10.29], "O98": [2.85, 9.69, 1.76], "O99": [2.57, 1.3, 7.43], "O100": [10.47, 8.35, 3.78], "O101": [6.9, 7.16, 8.23], "O102": [4.43, 3.36, 4.22], "O103": [6.62, 4.52, 2.99], "O104": [9.51, 8.24, 9.44], "O105": [2.5, 3.84, 6.05], "O106": [8.4, 7.4, 2.43], "O107": [5.84, 8.25, 6.37], "O108": [10.1, 0.73, 8.36], "O109": [1.08, 8.97, 11.05], "O110": [10.76, 3.94, 1.51], "O111": [9.09, 5.32, 3.73], "O112": [4.79, 8.92, 4.29]}}, "gap_in_hse06_ev": 5.98, "gap_in_r2scan_ev": 4.72, "levels": [{"charges": "+2/+1", "above_valence_edge_in_hse06_ev": 0.87, "below_conduction_edge_in_hse06_ev": 5.11, "above_valence_edge_in_r2scan_ev": -0.26}, {"charges": "+1/0", "above_valence_edge_in_hse06_ev": 1.18, "below_conduction_edge_in_hse06_ev": 4.8, "above_valence_edge_in_r2scan_ev": 0.41}, {"charges": "+2/0", "above_valence_edge_in_hse06_ev": 1.03, "below_conduction_edge_in_hse06_ev": 4.95, "above_valence_edge_in_r2scan_ev": 0.07}], "vertical_levels": [{"from_charge": "+1", "to_charge": "0", "above_valence_edge_in_hse06_ev": 3.09, "below_conduction_edge_in_hse06_ev": 2.89}], "u_by_charge_in_hse06_ev": {"+1": 0.31}, "states_in_hse06": [{"charge": "+2", "unpaired_electrons": 0, "carriers": "bound", "lowest_of_the_charges_tried_at_fermi_levels": "below 0.87 eV", "correction_included_in_hse06_ev": 0.53, "new_bonds_between_anions": ["O65–O95 at 1.46 Å"], "trapped_pairs": [{"what": "two holes, in a new bond", "mainly_on": [{"atom": "O65", "bonds": "O at 1.46, Al at 1.76, Hf at 2.77 Å"}, {"atom": "O95", "bonds": "O at 1.46, Al at 1.79, Al at 1.95 Å"}]}], "unpaired_electrons_tried_in_either_method": [0], "starts": {"HSE06": 2, "r²SCAN": 11}, "largest_force_ev_per_angstrom": 0.018, "relaxed_positions_of_atoms_that_moved_over_0.15_angstrom": {"Al1": [8.04, 1.28, 3.54], "Al8": [5.53, 1.09, 7.25], "Al13": [8.97, 1.53, 7.35], "Al16": [3.56, 0.91, 9.18], "Al18": [1.74, 2.6, 7.08], "Al25": [7.02, 3.05, 1.88], "Al27": [9.66, 9.57, 5.0], "O48": [8.71, 2.22, 2.23], "O54": [7.24, 1.45, 7.51], "O57": [0.67, 1.37, 6.31], "O65": [8.78, 2.03, 4.96], "O66": [6.76, 4.36, 6.28], "O92": [6.49, 1.92, 3.24], "O95": [9.06, 0.81, 5.71], "O99": [2.77, 1.26, 7.58]}}, {"charge": "+1", "unpaired_electrons": 1, "carriers": "bound", "lowest_of_the_charges_tried_at_fermi_levels": "above 0.87 eV and below 1.18 eV", "correction_included_in_hse06_ev": 0.11, "atoms_with_most_spin": [{"atom": "O65", "spin": 0.81, "bonds": "Al at 1.86, Hf at 2.06 Å"}], "other_minima": [{"uncorrected_energy_over_this_in_hse06_ev": 0.34, "unpaired_electrons": 1}, {"uncorrected_energy_over_this_in_hse06_ev": 0.39, "unpaired_electrons": 1}], "unpaired_electrons_tried_in_either_method": [1], "starts": {"HSE06": 6, "r²SCAN": 9}, "largest_force_ev_per_angstrom": 0.031, "relaxed_positions_of_atoms_that_moved_over_0.15_angstrom": {"Al13": [9.01, 1.49, 7.09], "Al16": [3.56, 0.92, 9.09], "Al18": [1.66, 2.62, 7.04], "O54": [7.28, 1.44, 7.48], "O57": [0.56, 1.37, 6.28], "O65": [8.83, 2.9, 4.66], "O83": [8.79, 3.33, 7.39], "O95": [8.87, 0.75, 5.49], "O99": [2.7, 1.27, 7.53]}}, {"charge": "0", "unpaired_electrons": 0, "lowest_of_the_charges_tried_at_fermi_levels": "above 1.18 eV", "unpaired_electrons_tried_in_either_method": [0], "starts": {"HSE06": 2, "r²SCAN": 4}, "largest_force_ev_per_angstrom": 0.024}]}